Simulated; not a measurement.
{"formula": "Ce4O3Cl4", "space_group": "Pmm2", "property": "a calculation that gave no result", "of": {"calculation": "a fit to the energies of spin orders", "settings": {"transition": "Curie"}}, "method": {"name": "a fit to the energies of spin orders, for the crystal as relaxed in r²SCAN+U (U = 1 eV on Ce)", "program": "The DFT code for the ground state"}, "notes": ["The remaining notes are on the crystal's structure and ground state.", "In our tests on UO₂, CeO₂ and CeF₃, the gap in r²SCAN+U was about 1 to 3 eV too narrow (against the measured gaps in Chen and Kaltsoyannis, J. Phys. Chem. C 126, 11426, 2022; Lukens et al., Chemical Science, 2023; and Itoh et al., Journal of Luminescence, 2009).", "r²SCAN+U can choose the wrong magnetic order, or give one to a crystal that really has none."], "caution": "The crystal's structure or ground state is in some doubt; see the notes after the results.", "structure": {"cell": {"a": 4.034, "b": 8.075, "c": 6.943}, "sites": [["Ce", "1a", 0, 0, 0], ["Ce", "1b", 0, 0.5, 0.0142], ["Ce", "2h", 0.5, 0.2479, 0.6481], ["O", "1c", 0.5, 0, 0.8255], ["O", "2g", 0, 0.2571, 0.8274], ["Cl", "1a", 0, 0, 0.4576], ["Cl", "1b", 0, 0.5, 0.4702], ["Cl", "2h", 0.5, 0.251, 0.1919]], "relaxed_in": "r²SCAN+U (U = 1 eV on Ce)", "starting_structure": "a calculated one from the Open Quantum Materials Database"}, "ground_state": {"method": "r²SCAN+U", "program": "dft", "energy_above_hull_meV_per_atom": 0, "magnetic_order": "ferrimagnetic", "kind_of_order_is_decided_in_this_method": false}, "notes_on_the_results": {"notes": ["The calculation in r²SCAN+U (U = 1 eV on Ce) gave no ordering temperature. The couplings were to be fitted to the energies of collinear orders. 14 runs were made, in cells of up to 22 atoms, of which 2 are left out, for moments that changed their sizes or directions. The k-meshes have 48 to 90 points. That leaves too few to fix the couplings, so there are no values. Spins that turn over or change size with their order don't follow a Heisenberg model.", "The remaining notes are on the crystal's structure and ground state.", "The lowest calculated mixture of competing phases rests on the fitted energy of Ce, with which that metal's compounds are usually off by 0.1 eV for each of its atoms, and seldom by over 0.3. Alloys and other metal-rich compounds of Ce are left out in r²SCAN+U, and one of them might lower the mixture.", "The magnetic order is undecided, since the lowest states are too close to rank with confidence.", "The gap depends on the order: in r²SCAN+U and on the same k-points, another state, with opposed spins and no net moment, has a gap that is 0.14 eV wider."]}, "run_times": {"this_calculation": ["r²SCAN+U single point, 5 runs (11 atoms, 90 k-points, spin-polarised): 3.0 to 12 min each on 4 vCPUs (Intel Xeon), summing to 27 min.", "r²SCAN+U single point, 9 runs (22 atoms, 48 k-points, spin-polarised): 1.9 to 17 min each on 16 vCPUs (Intel Xeon), summing to 54 min.", "r²SCAN+U single point, with its SCF unconverged, 2 runs (22 atoms, 48 k-points, spin-polarised): 6.9 to 8.0 min each on 16 vCPUs (Intel Xeon).", "Together these used 20 vCPU-hours."]}}